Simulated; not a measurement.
{"formula": "Ca3ZnO4", "space_group": "P4/mmm", "property": "spin–orbit splittings at the band edges", "method": {"name": "r²SCAN with spin–orbit coupling", "program": "dft", "known_error": "In our tests on 11 semiconductors with no atom heavier than tellurium, r²SCAN's split-off energies were typically 5% under the measured ones (in Carrier and Wei, arXiv:cond-mat/0403409), while its gaps are usually too narrow, and its spin splittings have had only one test against measurement (Sakano et al., arXiv:1205.3005)."}, "notes": ["The bands, and so the gap, were made self-consistent with spin–orbit coupling, with no atom moved.", "The crystal has an inversion, which with time reversal keeps every level twofold, so no band's spins are split.", "Coordinates of k are in the reciprocal axes of the conventional cell.", "The remaining notes are on the crystal's structure and ground state.", "The gap in r²SCAN is typically 20 to 30% too narrow, by our tests."], "values": {"r²SCAN_gap_without_the_coupling_eV": 3.0, "r²SCAN_gap_with_the_coupling_eV": 3.0, "valence_top_at": "near k = (0.21, 0.21, 0.5)", "conduction_bottom_at": "Γ", "valence_spin_splitting_meV": 0, "valence_spin_splitting_coefficient_α_eV_Å": 0, "conduction_spin_splitting_meV": 0, "conduction_spin_splitting_coefficient_α_eV_Å": 0}, "structure": {"cell": {"a": 3.335, "c": 9.232}, "sites": [["Ca", "1a", 0, 0, 0], ["Ca", "2h", 0.5, 0.5, 0.263], ["Zn", "1b", 0, 0, 0.5], ["O", "1c", 0.5, 0.5, 0], ["O", "1d", 0.5, 0.5, 0.5], ["O", "2g", 0, 0, 0.2666]], "relaxed_in": "r²SCAN", "starting_structure": "a calculated one from the Alexandria database"}, "ground_state": {"method": "r²SCAN", "program": "dft", "energy_above_hull_meV_per_atom": 84, "magnetic_order": "none"}, "notes_on_the_results": {"notes": ["Without the coupling, neither edge is a threefold level that lies clear of the other bands, so no split-off energy is given."]}, "run_times": {"this_property": ["r²SCAN+SOC single point with band energies (8 atoms, 100 k-points, with a search for the band edges over many further k-points): 8 s on 16 vCPUs (AMD EPYC)."]}}